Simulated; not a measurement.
{"formula": "Sc2HfCu4Ge4", "space_group": "Immm", "property": "optical response and colour of a metal", "method": {"name": "r²SCAN", "program": "dft", "known_error": "In our tests on 21 metals, its reflectance near 633 nm missed the measured one by 4 percentage points in the median, but by 19 to 28 in copper, TiN and AuAl₂, and in an earlier test by 38 in VN."}, "notes": ["The spectrum is that of independent particles, without local fields or spin–orbit coupling. The free electrons' damping isn't calculated, but taken as 0.1 eV. The transitions between bands are smeared by 0.1 eV, and their lifetimes, which would smooth peaks and dips, are left out.", "A reflectance is a flat surface's at normal incidence, and the colour is that of its mirror reflection in daylight. They and ε are means over polarisations. The film is free-standing and has that mean ε, and the sunlight is AM1.5G. The sphere is far smaller than the wavelength, and a value for a range is a mean over photon energy. The dip is the lowest clear local minimum from 390 to 750 nm, and its place is only rough.", "r²SCAN puts the filled d bands of Cu too high, so any transitions from them begin too low, in a true metal by some tenths of an eV.", "The lowest plasmon is taken as the first energy at which ε₁ rises through zero with an ε₂ under 2, or under 5 if that zero is sharp. The strongest peak of energy loss can lie far higher. Over 8 eV ε₁ often grazes zero, so the plasmon can be many eV wide, and another zero could have counted. Its energy hasn't been tested against measurement."], "structure": {"cell": {"a": 4.004, "b": 6.491, "c": 13.182}, "sites": [["Sc", "4i", 0, 0, 0.3739], ["Hf", "2b", 0, 0.5, 0.5], ["Cu", "8l", 0, 0.1929, 0.1724], ["Ge", "4g", 0, 0.3023, 0], ["Ge", "4j", 0.5, 0, 0.2166]], "relaxed_in": "r²SCAN", "starting_structure": "a calculated one from the Open Quantum Materials Database"}, "values": {"unscreened_plasma_energy_of_free_electrons_eV": 3.36, "least_unscreened_plasma_energy_over_polarisations_eV": 2.55, "polarisation_of_plasmon_and_onset": "along a", "lowest_plasmon_eV": 16.55, "interband_onset_eV": null, "reflectance_percent": {"450 nm": 50, "550 nm": 50, "633 nm": 48, "650 nm": 48}, "permittivity_at_633_nm": {"ε1": 9.6, "ε2": 19}, "dip_in_reflectance": {"wavelength_nm": 730, "reflectance_percent": 47}, "interband_ε2": {"0.5 eV": 33, "0.75 eV": 27, "1 eV": 26, "1.25 eV": 21, "1.5 eV": 20, "2 eV": 20, "3 eV": 18, "5 eV": 11}, "colour_CIELAB": {"L*": 76, "a*": -1, "b*": -1, "C*": 1}, "sunlight_absorbed_by_an_opaque_piece_percent": 48, "daylight_through_a_10_nm_film_percent": 21, "width_of_hyperbolic_range_eV": 0.0, "absorption_of_a_small_sphere_in_water_um2_per_um3": {"400 to 700 nm": 11, "700 to 1350 nm": 5.5}, "mean_interband_ε2_from_800_to_2500_nm": 25}, "ground_state": {"method": "r²SCAN", "program": "dft", "energy_above_hull_meV_per_atom": 8, "magnetic_order": "none"}, "notes_on_the_results": {"notes": ["The free electrons' plasma energy is 3.36 eV (3.7 along a, 3.7 along b and 2.5 along c). The plasmon is given for light polarised along a, where the crystal conducts best. That polarisation's ε₁ first rises through zero at 1.22 eV, but with an ε₂ of 18 that is too damped to count as a plasmon. The lowest zero that is sharp, or has little loss, is the plasmon at 16.55 eV.", "For light polarised along a, the ε₂ of the transitions between bands is already over 1 at 0.3 eV, the lowest energy that is looked at, so no onset is given. A clear window, in which it stays under 1 just above the plasmon, is looked for only where the plasmon lies under 5 eV.", "The absorption of a small sphere of it in water has no strong, clear peak between 0.5 and 5 eV, but rises to 51 μm² per μm³ by 5 eV. The sphere's plasmon needs ε₁ near −3.5 and a small ε₂.", "From 3.02 eV to 4.90 eV, ε₁ is negative for one polarisation and positive for another, and that is the widest of several such stretches. But to count as hyperbolic it has to be larger in size than ε₂ in both, and no such range is 0.05 eV wide. Within that stretch it comes nearest at 3.32 eV, where ε is 0.26 + 15i along a, −5.1 + 17i along b and 2.5 + 16i along c."]}, "run_times": {"this_property": ["r²SCAN single point with independent-particle optics (11 atoms, 432 k-points, 158 bands, k·p interpolation between the k-points): 2.9 min on 4 vCPUs (AMD EPYC)."]}}